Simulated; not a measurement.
{"film": "amorphous Ga–Zn oxide (Ga:Zn = 1:1)", "defect": "one added H", "method": "Plane-wave PAW DFT in VASP 6.6.1, with the potentials In_d, Ga_d_GW, Zn, O and H, at 450 eV, in a periodic amorphous cell of about 72 metal atoms, made self-consistent at the one k-point (¼, ¼, ¼). Each run begins with a rough one in PBEsol, which in a charged cell gives a BRMIX warning, as it starts from neutral atoms. Every run is a single point at a structure that r²SCAN relaxed in our DFT code, in a cell that a learned potential had quenched. A defect's structure is a minimum from a search about one site. It needn't be the lowest there, nor its charge the stable one. The cell has one defect for about 100 O, and a uniform background cancels any charge. Its O are matched to the perfect film's by the least movement, which also names any vacant site, and a distance from the defect is from the nearest of that site and its H. r²SCAN and LAK are meta-GGAs, and HSE06 is a screened hybrid. A shift is a core electron's binding energy, as XPS sees it, less its element's mean in the perfect cell. An initial-state shift has no hole, and is that of the depth of r²SCAN's 1s level, for the metals too. A shift with the hole comes from the cost in total energy of taking an electron from one atom's O 1s, In 3d, Ga 2p or Zn 2p shell and out of the cell, while the valence electrons relax, without spin, and the atoms and the other core electrons are held. That cost less the 1s level's depth is set against its mean over eight O, or two atoms of that metal, drawn at random from the perfect cell, and the difference is added to the initial-state shift. A defect's cell is aligned with the perfect one on the levels of the half of the atoms that lie furthest from the defect. The atoms described are any hydroxyl's O, the nearest metal to any H on metal and, where electrons are trapped, the nearby metal or pair of metals whose spheres gain most s electrons in r²SCAN. Beside an H, those must also match the metals that hold the electrons in our DFT code. If that leaves no O or no metal, the most changed one is added, which is that within 4 Å whose 1s level the defect moves most, up or down. In, Ga and Zn count as bonded to O within 2.65, 2.35 and 2.5 Å, and to H within 2.45, 2.2 and 2.25, and H to O within 1.3.", "film's_making": "The film is modelled by 8 cubic, periodic and stoichiometric cells of 162 atoms, with no surface and no hydrogen of their own. A learned potential cooled each from a melt, at 10 K/ps from 1,900 to 700 K, at no pressure. r²SCAN relaxed the cells to zero pressure, though a cube keeps a shear stress of about 1 GPa, and aged them: it put a vacancy (neutral, and +2) or a proton at each O, or a hydride beside each metal atom, relaxed, undid that and relaxed again, and kept any form that was over 0.04 eV lower with no O–O or metal–metal bond. A wider search can still find lower ones. A sputtered or ALD film isn't made so, and its structure may differ.", "known_errors": "An initial-state shift can have the wrong sign beside a defect: in our first 450 or so defects, r²SCAN's hole added 0.4 to 1.0 eV at a hydroxyl, and took 0.3 to 1.0 eV from a metal with trapped electrons, 0.2 ± 0.1 from a hydride's metal and 0.1 ± 0.2 from an O beside a vacancy. Beside a charged defect that was alone, with no free carriers, the shifts would be roughly 0.2 eV higher for each positive charge and lower for each negative one, which can be 100% of them, and that isn't added. The few drawn atoms leave the zero of the shifts with a hole unsure by about 0.04 eV, or 8% of a shift of 0.5 eV. In five defects' cells, a cutoff of 600 eV or four k-points moved r²SCAN's shifts by at most 0.01 eV, or 2% of their mean size. Between gases, such shifts were within about 5% of those of PySCF with all electrons, though each metal had only two or three gases. No larger cell was tried, and no second code has repeated a film.", "lab_check": "Against hydroxyls' measured O 1s shifts in eight crystalline hydroxides and oxyhydroxides, r²SCAN's were 14% (0.16 eV) off on average, mostly too small, which passes our bar of 25%. LAK's and HSE06's were 12% off. In amorphous InGaZnO₄, ZnGa₂O₄ and ZnAl₂O₄, seven separations of O 1s from a metal's line, less the same in that metal's own oxide, were 92% (0.23 eV) off in r²SCAN, which misses that bar, though the sources themselves scatter by 0.1 to 0.3 eV. The shifts of metal–metal bonds in GaSe and InSe had the right sign and were 33% too small, but are too few for a test. No shift at a vacancy or a hydride was checked.", "series": "XPS shifts: added H atoms in amorphous Ga–Zn oxide (Ga:Zn = 1:1)", "cell": {"name": "cell 3, site 89", "atoms_with_no_defect": "Ga36 Zn36 O90", "side_Å": 12.71, "film's_density_g/cm³": 5.17}, "charge": "+1", "hydrogen_is": "a hydroxyl", "atoms_within_4_Å_of_the_defect_or_described_below,_by_their_numbers_in_this_cell,_xyz_in_Å": "H 162: 0.00 0.00 0.00; O 121: 0.53 0.18 0.82; O 89: -1.09 -0.37 -1.24; Zn 45: 1.84 -1.21 0.18; Ga 1: -0.85 0.17 2.09; Zn 58: -1.72 1.51 -0.78; O 154: 2.16 -0.08 -1.41; Zn 60: 1.31 1.60 -1.54; Ga 14: -2.13 -1.54 -0.28; O 96: -2.18 1.14 1.08; O 142: -1.82 -1.42 1.49; O 83: 0.98 -2.85 -0.17; O 120: -0.27 2.58 -1.63; Zn 36: -1.06 -0.64 -3.20; O 132: -0.42 1.77 3.05; Ga 21: 0.04 -3.28 -1.66; O 135: 3.31 -0.95 1.38; O 151: -0.29 -1.14 3.57; Zn 42: 2.08 -1.30 -2.88; O 108: -1.72 -3.29 -0.90; O 148: 0.20 -2.22 -3.19; O 72: 3.38 1.97 0.46", "atoms": [{"line": "O 1s of atom 121", "is": "a hydroxyl's O", "neighbours_(and_how_many_O_each_metal_has)": "Ga at 1.88 Å (5 O), Zn at 2.02 Å (4 O); H at 0.994 Å", "from_the_defect_Å": 0.99, "in_the_perfect_film": "Ga at 1.83 Å (5 O), Zn at 1.96 Å (4 O), Zn at 1.98 Å (4 O)", "moved_from_there_Å": 0.36, "initial-state_shift_in_r²SCAN_eV": 0.24, "of_which_the_change_from_the_perfect_film_eV": 0.91, "shift_with_the_hole_eV": {"r²SCAN": 0.77, "LAK": 0.9, "HSE06": 0.78}}, {"line": "Zn 2p of atom 60", "is": "the most changed metal within 4 Å", "neighbours": "O at 1.87, 1.89 and 2.02 Å; nearest metal Zn at 2.65 Å", "from_the_defect_Å": 2.58, "in_the_perfect_film": "O at 1.91, 1.92, 1.96 and 2.31 Å; nearest metal Zn at 2.63 Å", "moved_from_there_Å": 1.06, "initial-state_shift_in_r²SCAN_eV": 1.03, "of_which_the_change_from_the_perfect_film_eV": 0.78, "shift_with_the_hole_eV": {"r²SCAN": 0.92, "LAK": 0.94, "HSE06": 0.94}}], "other_atoms_within_4_Å": {"columns": "the atom (and its neighbours), its distance from the defect in Å, its initial-state shift in r²SCAN, and the change in that from the perfect film, in eV", "rows": ["O 89 (GaZn2, was GaZn3) 1.69 -0.08 0.01", "Zn 45 (4 O) 2.22 -0.16 0.18", "Ga 1 (5 O) 2.27 0.10 0.25", "Zn 58 (4 O) 2.42 -0.07 -0.09", "O 154 (Zn4) 2.58 0.00 0.32", "Ga 14 (4 O) 2.64 0.20 -0.02", "O 96 (Ga2Zn) 2.69 -0.24 -0.05", "O 142 (Ga2Zn) 2.75 -0.21 -0.01", "O 83 (GaZn2) 3.02 -0.19 0.02", "O 120 (Zn4) 3.06 0.69 0.27", "Zn 36 (4 O) 3.43 0.16 0.06", "O 132 (Ga2Zn) 3.56 0.04 0.11", "Ga 21 (4 O) 3.67 0.38 0.02", "O 135 (Ga2Zn) 3.71 0.35 0.11", "O 151 (Ga2Zn2) 3.76 0.61 0.14", "Zn 42 (4 O) 3.79 0.10 0.15", "O 108 (Ga3) 3.82 0.81 0.01", "O 148 (GaZn3) 3.89 0.97 0.05", "O 72 (Ga2Zn) 3.94 0.12 0.26"]}, "initial-state_shifts_in_r²SCAN_of_the_cell's_89_O_other_than_a_hydroxyl's": {"mean_change_from_the_perfect_film_of_the_12_within_4_Å_eV": 0.1, "greatest_eV": {"here": 1.06, "at_the_same_sites_in_the_perfect_film": 1.06}, "number_over_+0.8_eV": {"here": 5, "at_the_same_sites_in_the_perfect_film": 5}}, "rough_addition_to_the_shifts_beside_the_defect_if_it_were_alone,_with_no_background_or_free_carriers,_as_a_point_charge_in_the_film's_calculated_static_permittivity_eV": 0.24, "mean_seconds_for_one_hole_on_16_vCPUs,_with_the_last_two_starting_from_r²SCAN's_orbitals": {"the start in PBEsol": 295, "r²SCAN": 382, "LAK": 371, "HSE06": 2944}, "run_times": ["r²SCAN ground state, with core levels and field gradients, in VASP, 2 runs (162 to 163 atoms): 385 to 627 s each on 16 vCPUs (AMD EPYC, Intel Xeon).", "single points with a core hole in r²SCAN, then LAK, then HSE06, in VASP, 2 runs (163 atoms): 3,774 to 4,214 s each on 16 vCPUs (AMD EPYC, Intel Xeon).", "LAK ground state, with core levels and field gradients, in VASP (163 atoms): 413 s on 16 vCPUs (AMD EPYC).", "HSE06 ground state, with core levels and field gradients, in VASP (163 atoms): 4,762 s on 16 vCPUs (Intel Xeon)."]}